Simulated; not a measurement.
{"formula": "Ca2Cu7Al", "space_group": "P-4m2", "property": "Bader charges", "method": {"name": "r²SCAN, with Bader's analysis of the density", "program": "our DFT code", "known_error": "In our tests on over 100 crystals, our DFT code's and VASP's mean charges of an element differed by 0.01 e in the median, and by about 0.3 e at most, in perchlorates, where our DFT code's match a calculation with all the electrons."}, "notes": ["Sites are numbered by element in the order of the structure's list, and are given only where an element's atoms differ by 0.05 e or more.", "A Bader charge is not an oxidation state: in a salt it's usually smaller, and in an alloy it also counts how the atoms share the space.", "Our own script averages the atoms' charges, and gives any maximum of the density on a bond between two like atoms of a non-metal or metalloid to those atoms.", "Electrons between the atoms, as in an electride, count as an atom's unless the density has a maximum there."], "values": {"mean_charges_e": {"Ca": 1.4, "Cu": -0.58, "Al": 1.23}, "charges_of_unlike_sites_e": {"Cu1": -0.23, "Cu2": -0.23, "Cu3": -0.42, "Cu4": -1.08, "Cu5": -0.49}, "mean_basin_volumes_Å3": {"Ca": 13.5, "Cu": 17.9, "Al": 11.4}}, "structure": {"cell": {"a": 3.929, "c": 10.611}, "sites": [["Ca", "2g", 0, 0.5, 0.2416], ["Cu", "1a", 0, 0, 0], ["Cu", "1b", 0.5, 0.5, 0], ["Cu", "1c", 0.5, 0.5, 0.5], ["Cu", "2g", 0, 0.5, 0.6407], ["Cu", "2g", 0, 0.5, 0.867], ["Al", "1d", 0, 0, 0.5]], "relaxed_in": "r²SCAN", "starting_structure": "a calculated one from the Alexandria database"}, "ground_state": {"method": "r²SCAN", "program": "our DFT code", "energy_above_hull_meV_per_atom": 105, "magnetic_order": "none"}, "run_times": {"this_property": ["Our DFT code, r²SCAN single point with Bader charges (10 atoms, 588 k-points): 45 s on 4 vCPUs (Intel Xeon)."]}}